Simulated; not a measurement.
{"formula": "NiSbTe3", "space_group": "C2/m", "property": "one free layer's structure and bands, and the energy to peel it off the crystal", "method": {"name": "r²SCAN+rVV10, with HSE06 for the gap that is marked so", "program": "dft", "known_error": "In our tests its exfoliation energies lay within the wide scatter of measurements for three crystals and 35% under the one measurement for a fourth, the gaps of 11 monolayers were on average a fifth narrower than tunnelling spectra give on a substrate (which itself narrows them), and the ionisation energies of three dichalcogenides were within 0.15 eV of the usual values on a substrate, so that with the narrow gaps their affinities came out 0.4 to 0.6 eV too large, while wide-gap BN's ionisation energy was 1.5 eV too small. Those tests were all without HSE06."}, "notes": ["Here k is in the reciprocal vectors of the layer's cell.", "The layer's other figures leave out spin–orbit coupling.", "The layer was relaxed with about 14 Å of vacuum between its images, keeping its symmetry, and wasn't tested for distortions or unstable vibrations. Its cell is converged to about 0.3% by its stress, with any steps made between relaxations in fixed cells.", "The space group and the ground state are the bulk crystal's, as are the sizes of the errors in the later notes, though their warnings about the method hold for the layer too."], "caution": "Some of these results are doubtful; see the notes after them.", "values": {"exfoliation_energy_meV_per_Å2": 33.0, "exfoliation_energy_meV_per_atom": 155, "exfoliation_energy_without_relaxing_the_layer_meV_per_Å2": 40.3, "layer_band_gap_eV": 0.07, "layer_gap_is_direct": false, "layer_least_direct_gap_eV": 0.18, "layer_valence_top_at": "a point near k = (0.1, −0.05)", "layer_conduction_bottom_at": "a point near k = (0.45, −0.1)", "layer_band_gap_hse06_eV": 0.25, "layer_band_gap_with_spin_orbit_eV": 0.0, "layer_ionisation_energy_eV": 4.75, "layer_electron_affinity_eV": 4.68, "layer_magnetic_order": "none", "layer_thickness_between_outermost_nuclei_Å": 5.08, "layer_strain_when_freed_percent": {"least": -1.5, "greatest": 2.3}, "layer_spacing_in_the_crystal_Å": 5.7, "shortest_contact_between_layers_Å": 3.43}, "structure": {"free_layer": {"layer_group_in_its_standard_setting": "c2/m11", "cell": {"a": 3.872, "b": 12.361, "gamma": 99.01}, "columns": ["element", "x", "y", "height_Å"], "atoms": [["Ni", 0.6936, 0.3872, -0.818], ["Ni", 0.3064, 0.6128, 0.818], ["Sb", 0.9499, 0.8997, -0.72], ["Sb", 0.0501, 0.1003, 0.72], ["Te", 0.1893, 0.3786, -2.54], ["Te", 0.5912, 0.1824, -1.139], ["Te", 0.7971, 0.5942, -0.846], ["Te", 0.2029, 0.4058, 0.846], ["Te", 0.4088, 0.8176, 1.139], ["Te", 0.8107, 0.6214, 2.54]], "relaxed_in": "r²SCAN+rVV10"}, "bulk_crystal": {"cell": {"a": 11.977, "b": 3.931, "c": 11.576, "beta": 101.46}, "sites": [["Ni", "4i", 0.2206, 0, 0.1372], ["Sb", "4i", 0.0148, 0, 0.6334], ["Te", "4i", 0.1559, 0, 0.9104], ["Te", "4i", 0.3093, 0, 0.3599], ["Te", "4i", 0.4108, 0, 0.8308]], "relaxed_in": "r²SCAN+rVV10", "starting_structure": "a calculated one from the Alexandria database"}}, "ground_state": {"method": "r²SCAN+rVV10", "program": "dft", "energy_above_hull_meV_per_atom": 100, "magnetic_order": "none"}, "notes_on_the_results": {"notes": ["Where the edges lie is less sure than the gap, since other valleys may come close.", "In HSE06, by the DFT code, at the same positions and without spin–orbit coupling, the layer's gap is 0.25 eV, indirect by 0.18 eV. The crystal's gap in HSE06 is zero.", "In the DFT code's r²SCAN+rVV10, the layer's gap is none, or under 0.05 eV, with spin–orbit coupling and 0.07 eV without. The coupling may have inverted the bands, which wasn't tested.", "The shortest contact between the crystal's layers is Sb–Te, which may be partly a chemical bond, unlike those in the van der Waals crystals of our tests."]}, "run_times": {"this_property": ["r²SCAN+rVV10 single point, 11 runs (10 atoms): from 33 s (70 k-points, cell with vacuum) to 94 s (840 k-points) on 16 vCPUs (Intel Xeon), summing to 12 min.", "r²SCAN+rVV10 single point, 2 runs (10 atoms): 45 s (20 k-points) and 1.9 min (24 k-points, cell with vacuum) on 4 vCPUs (Intel Xeon).", "r²SCAN+rVV10 relaxation in a fixed cell, 5 runs (10 atoms, 70 k-points, cell with vacuum): from 31 s (4 steps) to 67 s (7 steps) on 16 vCPUs (Intel Xeon), summing to 4.0 min.", "r²SCAN+rVV10 single point with band energies, 4 runs (10 atoms, 24 k-points, cell with vacuum): from 35 s to 87 s (both of those: bands at 54 k-points) on 16 vCPUs (Intel Xeon), summing to 3.6 min.", "HSE06 single point with band energies, 4 runs (10 atoms, 12 k-points, cell with vacuum): from 35 s (bands at 7 k-points) to 1.8 min (bands at 21 k-points) on 32 vCPUs (Intel Xeon), summing to 4.0 min.", "HSE06 single point with band energies (10 atoms, 80 k-points, bands at 10 k-points): 75 s on 16 vCPUs (Intel Xeon).", "HSE06 single point (10 atoms, 12 k-points, cell with vacuum): 31 s on 32 vCPUs (Intel Xeon).", "HSE06 single point (10 atoms, 80 k-points): 47 s on 16 vCPUs (Intel Xeon).", "r²SCAN+rVV10+SOC single point with band energies (10 atoms, 20 k-points, bands at 13 k-points): 40 s on 16 vCPUs (Intel Xeon).", "Together these used 8.7 vCPU-hours."]}}